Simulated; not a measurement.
{"formula": "Sr2CmO4", "space_group": "Pbam", "property": "relaxed structure and formation energy", "method": {"name": "r²SCAN", "program": "dft", "known_error": "On compounds of Pa to Cm in our tests, with or without rVV10, it missed over 50 measured formation enthalpies by 0.07 to 0.08 eV per atom and 147 volumes by 2.2% on average."}, "notes": ["DFT took every step of the relaxation. No distortion of lower symmetry was looked for, except any that an order of spins or orbitals brings, so the crystal may be unstable against one.", "The values with spin–orbit coupling rest on a further run, with no atom moved and the spins started along c. All the others leave it out. With Pa to Cm we haven't tested the coupling's effect on the formation energy against measurement, and it can differ much between functionals and between programs.", "The hull is built from a list of measured and predicted phases of these elements, in the same method. Most of those were relaxed by a learned potential and then loosely by DFT, which in a few left the potential's cell as it was.", "In our tests the cohesive energies of Th to Cm missed by up to 1 eV per atom.", "The density takes Cm's mass number as 247.", "A label such as O1 counts that element's sites, in the structure's order.", "Our list of phases has no other structure of this formula, so none was compared.", "Nearly all the compounds of Cm from which the hull is built are copies of like elements' compounds, so a missing competing phase is likelier than usual.", "A partly filled 5f shell has several states in r²SCAN, and a calculation can end in one that is up to 0.1 eV per atom above the lowest, with another gap and another ranking of the magnetic orders.", "The moments on curium are the spins alone, without the orbital moment, which opposes the spin and is usually as large or larger. The real moments on curium, and their order, may be quite different, or they may vanish.", "Curium has no stable isotope, so this crystal is radioactive.", "r²SCAN can choose the wrong magnetic order, or give one to a crystal that really has none."], "structure": {"cell": {"a": 6.169, "b": 10.082, "c": 3.627}, "sites": [["Sr", "4g", 0.0696, 0.3227, 0], ["Cm", "2b", 0, 0, 0.5], ["O", "4g", 0.2311, 0.0478, 0], ["O", "4h", 0.1368, 0.8085, 0.5]], "relaxed_in": "r²SCAN", "before_relaxation": {"source": "a guess, made by putting other elements into another crystal's structure, with its cell estimated from like compounds, by learned potentials and a fit to DFT's volumes", "space_group": "Pbam", "cell": {"a": 6.145, "b": 10.212, "c": 3.594}, "sites": [["Sr", "4g", 0.0685, 0.3219, 0], ["Cm", "2b", 0, 0, 0.5], ["O", "4g", 0.229, 0.0466, 0], ["O", "4h", 0.1419, 0.803, 0.5]]}}, "values": {"formation_energy_eV_per_atom": -3.049, "energy_above_hull_meV_per_atom": 0, "cohesive_energy_eV_per_atom": 5.73, "band_gap_eV": 0.57, "gap_is_direct": false, "least_direct_gap_eV": 0.68, "density_g_per_cm3": 7.16, "volume_Å3_per_atom": 16.11, "magnetic_order": "antiferromagnetic", "kind_of_order_is_decided_in_this_method": true, "net_moment_μB_per_formula_unit": 0.0, "formation_energy_with_spin_orbit_eV_per_atom": -3.081, "band_gap_with_spin_orbit_eV": 0.68, "dimensions_of_bonding": 3, "is_polar": false, "nearest_neighbours_Å": {"Cm–O": 2.11, "Sr–O": 2.46}, "neighbours": {"Sr": "7 O (6 at 2.46 to 2.58 and 1 at 2.95 Å)", "Cm": "6 O (2 at 2.11 and 4 at 2.36 Å) [CmO₆ octahedron, uneven bonds, angles 79 to 101°]", "O1": "2 Cm at 2.36 Å and 3 Sr (1 at 2.46, 1 at 2.58 and 1 at 2.95 Å)", "O2": "1 Cm at 2.11 Å and 4 Sr (2 at 2.57 and 2 at 2.58 Å)"}, "shortest_distances_of_other_pairs_Å": {"Sr–Sr": 3.41, "Cm–Cm": 3.63, "Sr–Cm": 3.68}, "lowest_mixture_of_other_formulas": [{"formula": "SrCmO3", "space_group": "Pnma", "share_of_atoms": 0.714, "formation_energy_eV_per_atom": -3.049, "structure_is_by_analogy": true}, {"formula": "SrO", "space_group": "Fm-3m", "share_of_atoms": 0.286, "formation_energy_eV_per_atom": -2.976, "structure_is_from": "the Materials Project"}], "energy_above_that_mixture_meV_per_atom": -20}, "notes_on_the_results": {"notes": ["Through its 7 O, Sr shares faces with 2 Sr, edges with 3 Sr and 4 Cm, and corners with 6 Sr and 2 Cm. Through its 6 O, Cm shares edges with 8 Sr and 2 Cm, and corners with 4 Sr.", "The formation energy is relative to fcc Sr (ferromagnetic in r²SCAN, unlike the real metal; the moments lower that metal by about 8 meV per Sr atom), antiferromagnetic distorted double hcp Cm and O₂ molecules.", "The relaxed crystal is itself among the listed phases, one built by analogy with a form of Sr₂CeO₄.", "Its gap is called direct or indirect in the zone of the magnetic cell, which is twice as large as the crystal's primitive cell and folds its bands. r²SCAN puts the filled 5f levels of curium too high and the empty ones too low, so the real gap may be much wider than r²SCAN's, as it was by 1.5 to 2 eV in our tests of three dioxides."]}, "run_times": {"relaxation_and_ground_state": ["r²SCAN single point, 7 runs (spin-polarised): from 38 s (14 atoms, 72 k-points, light settings) to 2.6 min (28 atoms, 30 k-points, light settings) on 4 vCPUs (Intel Xeon), summing to 6.8 min.", "r²SCAN single point, 8 runs (spin-polarised): from 12 s (28 atoms, 32 k-points, light settings) to 51 s (28 atoms, 90 k-points) on 16 vCPUs, summing to 3.7 min.", "r²SCAN relaxation, 2 runs (spin-polarised): 2.5 min (14 atoms, 180 k-points, 7 steps) and 4.3 min (28 atoms, 90 k-points, 6 steps) on 16 vCPUs (Intel Xeon).", "r²SCAN single point with band energies, 3 runs (28 atoms, spin-polarised): from 45 s (36 k-points, bands at 15 k-points) to 91 s (90 k-points, bands at 87 k-points) on 16 vCPUs (Intel Xeon), summing to 3.5 min.", "r²SCAN+SOC single point with band energies, 2 runs (28 atoms, 36 k-points): 6.2 min (bands at 15 k-points) and 57 min (with a search for the band edges over many further k-points) on 16 vCPUs (Intel Xeon).", "Together these used 21 vCPU-hours."]}}